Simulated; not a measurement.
{"formula": "Sr4RuNbO8", "space_group": "Cmmm", "property": "orbital make-up of the electronic states", "method": {"name": "r²SCAN, with Löwdin's projections of the states", "program": "our DFT code", "known_error": "In our tests on 61 crystals, our DFT code and VASP agreed within 0.05 eV on a centre and 1 point on a share nine times in ten, but another choice of orbitals often changes a share by 10 to 60% of itself, and typically moves a centre by 0.1 eV, or by 0.3 for an early metal's d and 0.7 for a metal's p."}, "notes": ["Our DFT code projects the states on free atoms' orbitals, made orthogonal by Löwdin's method, and our own script averages over energy, so counts and shares are approximate.", "A shell's centre is the mean energy of the middle 80% of its filled states, over all its element's atoms, and its marks are the means around their 10% and 90% points. Its count includes its share of the bonds, so a formally empty shell has one too.", "What a shell has below the lowest energy that is counted, as in the 2s bands of N, O and F, is left out, so its count can be short.", "Energies are from the valence-band top, and states are counted down to −12 eV. A shell may have gaps between its marks, so its centre is a mean and needn't be a level. Weight in a distant band can pull a mark far out, and the centre too.", "The shares of the highest filled and the lowest empty state are means over any states that are degenerate with them. Those within 0.3 eV can differ, since a flatter band nearby can outweigh that state.", "The rest of the states lies in shells that aren't named, such as most elements' outer s, or in no orbital, as between the atoms. Most metals' empty p shells aren't projected on, so their neighbours' counts and shares take in part of that weight.", "The empty d shell of Sr is projected on for the shares, and not for the counts.", "The d shell of Sr is wide enough to take in part of the neighbours' states, so its weight in the filled states can be too high.", "The remaining notes are on the crystal's structure and ground state.", "r²SCAN can choose the wrong magnetic order, or give one to a crystal that really has none."], "caution": "The crystal's structure or ground state is in some doubt; see the notes after the results.", "values": {"filled_shells": {"Ru 4d": {"electrons_per_atom": 6.2, "centre_eV": -3.13, "lower_mark_eV": -6.9, "upper_mark_eV": -0.4}, "Nb 4d": {"electrons_per_atom": 2.7, "centre_eV": -6.14, "lower_mark_eV": -7.6, "upper_mark_eV": -3.1}, "O 2p": {"electrons_per_atom": 5.1, "centre_eV": -4.48, "lower_mark_eV": -6.7, "upper_mark_eV": -2.9}}, "shares_within_0.3_eV_of_the_valence_band_top_percent": {"Ru 4d": 69, "O 2p": 26, "Sr 4d": 3, "Nb 4d": 1, "the rest": 1}, "shares_within_0.3_eV_of_the_conduction_band_bottom_percent": {"Ru 4d": 67, "O 2p": 20, "Nb 4d": 7, "Sr 4d": 5, "the rest": 2}, "shares_of_the_highest_filled_state_percent": {"Ru 4d": 69, "O 2p": 30, "Sr 4d": 1, "the rest": 1}, "shares_of_the_lowest_empty_state_percent": {"Ru 4d": 58, "O 2p": 24, "Nb 4d": 13, "Sr 4d": 5, "the rest": 1}}, "structure": {"cell": {"a": 5.64, "b": 12.631, "c": 5.565}, "sites": [["Sr", "4i", 0, 0.3532, 0], ["Sr", "4j", 0, 0.1437, 0.5], ["Ru", "2a", 0, 0, 0], ["Nb", "2c", 0.5, 0, 0.5], ["O", "4i", 0, 0.163, 0], ["O", "4j", 0, 0.3387, 0.5], ["O", "8o", 0.2545, 0, 0.2529]], "relaxed_in": "r²SCAN", "starting_structure": "a calculated one, made by putting other elements into a structure from the Materials Project or the Crystallography Open Database and relaxing it with the learned potential PET-OMat"}, "ground_state": {"method": "r²SCAN", "program": "our DFT code", "energy_above_hull_meV_per_atom": 13, "magnetic_order": "antiferromagnetic"}, "notes_on_the_results": {"notes": ["The remaining notes are on the crystal's structure and ground state.", "Without a U, the gap in r²SCAN of a compound with moments on an open d shell can be several times too narrow.", "The ground state leaves out spin–orbit coupling, which is strong on Ru, and can change or remove the moments, and with them the order and any gap."]}, "run_times": {"this_property": ["Our DFT code, r²SCAN single point with density of states, 2 runs (28 atoms, 90 k-points, 500-point k-mesh for the density of states, spin-polarised): 2.1 to 2.2 min each on 16 vCPUs (AMD EPYC).", "Of these, the runs added for the analysis of the shells (methods run: r²SCAN) used 33 vCPU-minutes.", "Of these, the runs added for the analysis of the band edges (methods run: r²SCAN) used 36 vCPU-minutes.", "A calculation may also rest on runs that weren't added for it."]}}